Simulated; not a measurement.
{"formula": "BaAgPuO5", "space_group": "C2/c", "property": "magnetic ground state among collinear orders", "method": {"name": "r²SCAN", "program": "dft", "known_error": "On compounds of Ce, Yb and the actinides in our tests, it told rightly whether a magnet has a net moment or is an antiferromagnet in 29 of 41, and gave moments to 30 of 43 that have no magnetic order."}, "notes": ["The moments are spins alone, and a site's is that within a sphere whose radius is about 0.4 of its atom's shortest bond.", "A label such as O2 counts that element's sites, in the structure's order.", "The values with spin–orbit coupling rest on a further run, with no atom moved and the spins started along c. All the others leave it out. A small change in an actinide's spin doesn't show that the coupling matters little.", "A partly filled 5f shell has several states in r²SCAN, and a calculation can end in one that is up to 0.1 eV per atom above the lowest, with another gap and another ranking of the magnetic orders.", "The moments on plutonium are the spins alone, without the orbital moment, which opposes the spin and is usually as large or larger. The real moments on plutonium, and their order, may be quite different, or they may vanish.", "r²SCAN puts the filled 5f levels of plutonium too high and the empty ones too low, so the real gap may be much wider than r²SCAN's, as it was by 1.5 to 2 eV in our tests of three dioxides.", "With spin–orbit coupling a gap in r²SCAN is usually too narrow, so it needn't be nearer the real one than the gap without."], "caution": "Some of these results are doubtful; see the notes after them.", "values": {"magnetic_order": "antiferromagnetic", "kind_of_order_is_decided_in_this_method": true, "net_moment_μB_per_formula_unit": 0.0, "site_moments_μB": {"Pu": [1.09, -1.09], "O2": [0.05, -0.05], "O3": [0.07, -0.07]}, "with_spin_orbit": {"sizes_of_spin_moments_μB": {"Pu": 1.0}}, "without_it_on_the_same_k_points": {"sizes_of_spin_moments_μB": {"Pu": 1.09}}, "list_of_orders": [{"order": "the ground state's order (spins opposed in all of the Pu–Pu pairs at 4.22 Å and none at 6.28 Å)", "energy_meV_per_magnetic_atom": -5.2}, {"order": "spins opposed in all of the Pu–Pu pairs at 4.22 Å and all at 6.28 Å", "energy_meV_per_magnetic_atom": -5.1}, {"order": "spins opposed in all of the Pu–Pu pairs at 4.22 Å and half at 6.28 Å", "energy_meV_per_magnetic_atom": -4.9}, {"order": "spins opposed in half of the Pu–Pu pairs at 4.22 Å and all at 6.28 Å", "energy_meV_per_magnetic_atom": -3.0}, {"order": "parallel spins", "energy_meV_per_magnetic_atom": 0}]}, "structure": {"cell": {"a": 7.786, "b": 9.864, "c": 8.132, "beta": 115.94}, "sites": [["Ag", "4e", 0, 0.0139, 0.25], ["Ba", "4e", 0, 0.4283, 0.25], ["Pu", "4c", 0.25, 0.25, 0], ["O", "4e", 0, 0.7065, 0.25], ["O", "8f", 0.0957, 0.1986, 0.1129], ["O", "8f", 0.2189, 0.445, 0.0613]], "relaxed_in": "r²SCAN", "starting_structure": "a calculated one from the Alexandria database"}, "ground_state": {"method": "r²SCAN", "program": "dft", "energy_above_hull_meV_per_atom": 63}, "notes_on_the_results": {"notes": ["By their coarse meshes of k-points, the list's energies can be several meV off.", "Spins are opposed in all of the Pu–Pu pairs at 4.22 Å. The spins form alternating (001) layers, 3.7 Å apart. The pairs that O bridges at over 140° are Pu–O–Pu at 4.22 Å (157°), all opposed.", "This is the lowest state found from nine collinear starts. The list's distances and energies, per Pu, are from rougher runs with fewer k-points, on the structure relaxed from parallel spins. With the full k-points, and relaxed only where that promised a gain, this state lies 5.2 meV per Pu below parallel spins. Relaxing this order promised next to no gain, so its structure is the one to which the parallel start relaxed. The list leaves out further states, from −2.7 up."]}}